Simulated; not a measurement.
{"formula": "ReOCl4", "space_group": "P2_1/c", "property": "relaxed structure and formation energy", "method": {"name": "r²SCAN+rVV10", "program": "our DFT code", "known_error": "On crystals of molecules or chains in our tests, it missed measured formation enthalpies by 0.07 eV per atom and volumes by 3% on average. Its competing phases and elements may have used any of our builds. Put on one zero, their energies agreed within 0.13 meV per atom in nine of ten, but about one magnetic run in fifty ended in another state."}, "notes": ["A learned potential took the relaxation's first steps, and DFT finished it. No distortion of lower symmetry was looked for, except any that an order of spins or orbitals brings, so the crystal may be unstable against one.", "The values with spin–orbit coupling rest on a further run, with no atom moved and the spins started along c. All the others leave it out. In our tests on six compounds, our DFT code and VASP differed by 0.01 eV per atom on average in the coupling's effect on the formation energy.", "The hull is built from a list of measured and predicted phases of these elements, in the same method. Most of those were relaxed by a learned potential and then loosely by DFT, which in a few left the potential's cell as it was.", "In our tests the cohesive energies of 22 transition metals missed by 0.4 eV per atom on average, and a compound carries its elements' errors in proportion.", "The cohesive energy is relative to free atoms, and not to free molecules.", "A label such as Re1 counts that element's sites, in the structure's order.", "The formation energy is relative to hcp Re, O₂ molecules and Cl₂ molecules.", "r²SCAN+rVV10 can choose the wrong magnetic order, or give one to a crystal that really has none."], "caution": "Some of these results are doubtful; see the notes after them.", "values": {"formation_energy_eV_per_atom": -1.069, "energy_above_hull_meV_per_atom": 0, "cohesive_energy_eV_per_atom": 3.75, "band_gap_eV": 1.19, "gap_is_direct": true, "least_direct_gap_eV": 1.19, "density_g_per_cm3": 4.02, "volume_Å3_per_atom": 23.69, "magnetic_order": "antiferromagnetic", "kind_of_order_is_decided_in_this_method": true, "net_moment_μB_per_formula_unit": 0.0, "formation_energy_with_spin_orbit_eV_per_atom": -1.057, "band_gap_with_spin_orbit_eV": 1.12, "dimensions_of_bonding": 0, "is_polar": false, "nearest_neighbours_Å": {"Re–O": 1.65, "Re–Cl": 2.27}, "neighbours": {"Re1 and Re2": "1 O at 1.65 to 1.66 Å and 4 Cl at 2.27 to 2.29 Å [ReOCl₄ square pyramid]", "O1 and O2": "1 Re at 1.65 to 1.66 Å", "Cl1, Cl2, Cl3, Cl4, Cl5, Cl6, Cl7 and Cl8": "1 Re at 2.27 to 2.29 Å"}, "lowest_mixture_of_other_formulas": [{"formula": "Re2O3Cl7", "space_group": "P2_1/c", "share_of_atoms": 0.5, "formation_energy_eV_per_atom": -1.128, "structure_is_from": "the Materials Project"}, {"formula": "ReCl6", "space_group": "R-3", "share_of_atoms": 0.292, "formation_energy_eV_per_atom": -0.808, "structure_is_from": "the Materials Project"}, {"formula": "ReOCl3", "space_group": "P4_2/mnm", "share_of_atoms": 0.208, "formation_energy_eV_per_atom": -1.146, "structure_is_from": "our own calculations"}], "energy_above_that_mixture_meV_per_atom": -31}, "measured": ["Measured at an unlisted temperature: a = 12.610 Å, b = 5.760 Å, c = 18.510 Å and β = 115.50° (Edwards, Journal of the Chemical Society. Dalton Transactions, Inorganic Chemistry, page 582, 1972; COD 4031510). The relaxed volume is 6.3% smaller. In the measured cell, the relaxed fractional coordinates put every atom within 0.18 Å of its measured place.", "Measured on ReCl4O (phase not stated): density 3.76 g/cm³.", "Measured on ReCl4O (phase not stated): density 3.309 g/cm³."], "structure": {"cell": {"a": 12.229, "b": 5.616, "c": 18.131, "beta": 114.05}, "sites": [["Re", "4e", 0.0933, 0.0978, 0.4184], ["Re", "4e", 0.4068, -0.0073, 0.8319], ["O", "4e", 0.1809, 0.2163, 0.8966], ["O", "4e", 0.3219, 0.691, 0.3571], ["Cl", "4e", 0.0368, 0.6795, 0.8187], ["Cl", "4e", 0.0926, 0.7442, 0.6459], ["Cl", "4e", 0.0916, 0.2513, 0.5351], ["Cl", "4e", 0.2195, 0.684, 0.9979], ["Cl", "4e", 0.2792, 0.2272, 0.2522], ["Cl", "4e", 0.4027, 0.6657, 0.2145], ["Cl", "4e", 0.4058, 0.1591, 0.106], ["Cl", "4e", 0.4659, 0.2244, 0.4302]], "relaxed_in": "r²SCAN+rVV10", "before_relaxation": {"source": "a measured one from the Crystallography Open Database", "space_group": "P2_1/c", "cell": {"a": 12.61, "b": 5.76, "c": 18.51, "beta": 115.5}, "sites": [["Re", "4e", 0.0963, 0.1079, 0.4192], ["Re", "4e", 0.4029, 0.0084, 0.8323], ["O", "4e", 0.1793, 0.213, 0.899], ["O", "4e", 0.319, 0.6628, 0.356], ["Cl", "4e", 0.039, 0.6553, 0.8221], ["Cl", "4e", 0.0836, 0.7407, 0.6441], ["Cl", "4e", 0.0955, 0.2471, 0.5335], ["Cl", "4e", 0.2187, 0.6706, 0.9985], ["Cl", "4e", 0.2786, 0.2137, 0.254], ["Cl", "4e", 0.3953, 0.6437, 0.2167], ["Cl", "4e", 0.4117, 0.1383, 0.1075], ["Cl", "4e", 0.4666, 0.2181, 0.4284]]}}, "notes_on_the_results": {"notes": ["Its volume ends 6% smaller than in the measured structure from which it began. The calculation leaves out thermal and zero-point expansion.", "The strongest bonds, judged by their lengths, form separate ReOCl₄ groups, and the shortest contact between those is O–O at 3.12 Å.", "Another structure of this formula, one built by analogy with a form of WOCl₄, in space group I4, lies 2 meV per atom below the crystal, which counts as a tie, and its volume is about 2% smaller.", "The relaxed crystal is itself among the listed phases, one from the Materials Project, and the Materials Project or the COD lists a sample in its space group.", "The band gap is direct, at a point near k = (0, 0.21, 0). Here k is in the reciprocal axes of the conventional cell.", "Where a spin is spread over several atoms, as here, the gap in r²SCAN+rVV10 was typically about half of HSE06's in our tests."]}, "run_times": {"relaxation_and_ground_state": ["The learned potential PET-MAD, first guess at the structure, which DFT may not use (48 atoms): 22 s on 4 vCPUs (Intel Xeon).", "Our DFT code, r²SCAN+rVV10 single point, 59 runs: from 8 s (48 atoms, 12 k-points, light settings) to 1.7 min (48 atoms, 48 k-points, spin-polarised) on 16 vCPUs, summing to 33 min.", "Our DFT code, r²SCAN+rVV10 relaxation, 6 runs (48 atoms, spin-polarised): from 38 s (18 k-points, 2 steps) to 4.0 min (36 k-points, 5 steps) on 16 vCPUs (Intel Xeon), summing to 13 min.", "Our DFT code, r²SCAN+rVV10 single point with band energies, 3 runs (48 atoms, spin-polarised): from 74 s (8 k-points, bands at 14 k-points) to 3.4 min (36 k-points, bands at 21 k-points) on 16 vCPUs (Intel Xeon), summing to 7.1 min.", "Our DFT code, r²SCAN+rVV10+SOC single point with band energies (48 atoms, 8 k-points, bands at 14 k-points): 79 s on 16 vCPUs (AMD EPYC).", "Together these used 15 vCPU-hours."]}}